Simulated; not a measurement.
{"formula": "Mn2AlCr3Se8", "space_group": "R-3m", "property": "surface energy and band edges", "of": {"face": "(0 0 0 1)", "termination": "half a plane of Al, with Mn at 0.78 Å beneath it as cut"}, "method": {"name": "r²SCAN on a slab, with HSE06 for the band edges that are marked so", "program": "dft"}, "notes": ["The cut leaves half of one plane on each side, and a face that ends in a whole plane can have very different values.", "The cut breaks 6.1 Al–Se (2.55 Å) and 4.0 Mn–Se (2.51 Å) bonds per nm², for the two new faces together.", "The slab is bare and stoichiometric. A learned potential (PET-OMat) chose its cut and starting positions, from which r²SCAN relaxed it, with its middle held.", "The remaining notes are on the crystal's structure and ground state.", "r²SCAN can choose the wrong magnetic order, or give one to a crystal that really has none."], "caution": "Some of these results are doubtful; see the notes after them.", "values": {"surface_energy_J_per_m2": null, "ionisation_energy_eV": null, "electron_affinity_eV": null}, "structure": {"cell": {"a": 7.558, "c": 18.407}, "sites": [["Mn", "6c", 0, 0, 0.3757], ["Al", "3a", 0, 0, 0], ["Cr", "9d", 0.5, 0, 0.5], ["Se", "6c", 0, 0, 0.2395], ["Se", "18h", 0.1523, 0.8477, 0.0868]], "relaxed_in": "r²SCAN", "starting_structure": "a calculated one, made by putting other elements into a structure from the Materials Project or the Crystallography Open Database and relaxing it with the learned potential PET-OMat", "slab": {"atoms": 84, "thickness_A": 18.4, "surface_cell": {"a": 7.56, "b": 13.09, "gamma": 90.0}}}, "ground_state": {"method": "r²SCAN", "program": "dft", "energy_above_hull_meV_per_atom": 7, "magnetic_order": "ferromagnetic"}, "notes_on_the_results": {"notes": ["The slab, or the cell that it's set against, may not have kept the crystal's state of spins and orbitals, since the slab has under a quarter of that cell's gap. So its figures are unreliable, and none is given as a value.", "The remaining notes are on the crystal's structure and ground state.", "The gap depends on the magnetic order: on the k-points of the final runs in r²SCAN, an order with opposed spins at +2.7 meV per Mn or Cr atom has a gap about 0.4 eV wider than the given order's.", "Without a U, the gap in r²SCAN of a compound with moments on an open d shell can be several times too narrow."], "on_the_method": {"known_error": "None applies, since it gives no value."}}, "run_times": {"this_property": ["The learned potential PET-OMat, first guess at the structure, which DFT may not use (14 atoms): 14 s on 4 vCPUs (AMD EPYC).", "The learned potential PET-OMat, screening and relaxations of candidate slabs, 3 runs (at most 96 atoms): from 91 s (1 face) to 5.2 min (13 faces) on 16 vCPUs (AMD EPYC), summing to 9.8 min.", "r²SCAN single point, 21 runs (spin-polarised): from 41 s (14 atoms, 704 k-points) to 22 min (84 atoms, 32 k-points, cell with vacuum) on 16 vCPUs, summing to 1.9 h.", "r²SCAN single point, 2 runs (14 atoms, spin-polarised): 60 s (96 k-points) and 2.1 min (112 k-points) on 4 vCPUs (Intel Xeon).", "r²SCAN relaxation in a fixed cell, 8 runs (spin-polarised, cell with vacuum): from 3.2 min (56 atoms, 6 k-points, 6 steps) to 8.2 min (84 atoms, 15 k-points, 6 steps) on 16 vCPUs (Intel Xeon), summing to 42 min.", "r²SCAN single point with band energies (84 atoms, 8 k-points, bands at 14 k-points, spin-polarised, cell with vacuum): 16 min on 16 vCPUs (Intel Xeon).", "r²SCAN single point with band energies, 2 runs (14 atoms, bands at 1 k-point, spin-polarised): 16 s (3×3×3 k-mesh) and 30 s (4×4×4 k-mesh) on 4 vCPUs (Intel Xeon).", "HSE06 single point with band energies, 2 runs (14 atoms, 3×3×3 k-mesh, bands at 4 k-points, spin-polarised): 79 to 91 s each on 16 vCPUs (Intel Xeon).", "PBEsol+U single point, 6 runs (14 atoms, 2×2×2 k-mesh, spin-polarised): 5 to 8 s each on 4 vCPUs, summing to 44 s.", "PBEsol+U search for the lowest filling of the orbitals (14 atoms, 2×2×2 k-mesh, spin-polarised, light settings): 33 s on 4 vCPUs (AMD EPYC).", "HSE06 single point, 3 runs (56 atoms, 6 k-points, spin-polarised, cell with vacuum): 14 to 34 min each on 16 vCPUs, summing to 68 min.", "Together these used 68 vCPU-hours.", "These runs were for 5 cuts of its faces together."]}}